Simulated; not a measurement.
{"formula": "Rb4KF5", "space_group": "I4/m", "property": "electric field gradients and quadrupole couplings", "method": {"name": "r²SCAN", "program": "dft", "known_error": "In our tests on 74 crystals, 83 quadrupole couplings of various elements lay typically 10% from the measured ones, and within 25% four times in five, though small ones can be far off."}, "notes": ["The gradients are for atoms at rest. Vzz is the tensor's principal value of largest size. A coupling is the size of eQVzz/h, for the isotope's tabulated quadrupole moment Q (Stone, IAEA, INDC(NDS)-0833, 2021). A site's number counts its element's sites in the structure's order.", "The remaining notes are on the crystal's structure and ground state.", "The gap of a halide in r²SCAN is typically 25 to 35% too narrow, by our tests."], "structure": {"cell": {"a": 8.812, "c": 5.583}, "sites": [["Rb", "8h", 0.2011, 0.4017, 0], ["K", "2a", 0, 0, 0], ["F", "2b", 0, 0, 0.5], ["F", "8h", 0.0962, 0.7099, 0]], "relaxed_in": "r²SCAN", "starting_structure": "a calculated one, made by putting other elements into a structure from the Materials Project or the Crystallography Open Database and relaxing it with the learned potential PET-OMat"}, "values": {"sites": {"Rb": {"Vzz_1e21_V_per_m2": 1.4, "asymmetry": 0.4, "isotope": "87Rb", "quadrupole_coupling_size_MHz": 4.52, "highest_NQR_line_MHz": 2.32}, "K": {"Vzz_1e21_V_per_m2": 0.98, "asymmetry": 0.0, "Vzz_axis": "along c (towards a neighbouring F)", "isotope": "39K", "quadrupole_coupling_size_MHz": 1.43, "highest_NQR_line_MHz": 0.717}, "F1": {"Vzz_1e21_V_per_m2": 0.97, "asymmetry": 0.0}, "F2": {"Vzz_1e21_V_per_m2": 0.4, "asymmetry": 0.14}}}, "ground_state": {"method": "r²SCAN", "program": "dft", "energy_above_hull_meV_per_atom": 5, "magnetic_order": "none"}, "run_times": {"this_property": ["r²SCAN single point with electric field gradients (10 atoms, 180 k-points): 10 s on 4 vCPUs (Intel Xeon)."]}}